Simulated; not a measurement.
{"formula": "Sr4Ir6O19", "space_group": "I23", "property": "electric field gradients and quadrupole couplings", "method": {"name": "r²SCAN", "program": "dft", "known_error": "These runs use the DFT code's usual PAW data, as the ground state did."}, "notes": ["The gradients are for atoms at rest. Vzz is the tensor's principal value of largest size. A coupling is the size of eQVzz/h, for the isotope's tabulated quadrupole moment Q (Stone, IAEA, INDC(NDS)-0833, 2021). A site's number counts its element's sites in the structure's order.", "Spin–orbit coupling is left out, which can move the gradients at and beside Ir. In our tests it moved some heavy elements' by next to nothing, and Bi's in Bi₂Se₃ by over half.", "The gradients are those of the magnetic state, whose order, uneven filling of the orbitals or slight distortion can give a site a gradient or an asymmetry that the structure's symmetry forbids. Where it makes a site's atoms differ, the largest is given. An NQR line leaves out the hyperfine field of that order, which would split it.", "The gradient at Ir depends on how its open d shell is filled, which spin–orbit coupling, left out here, can change. In our tests on four salts of Fe with nearly degenerate d orbitals, the splittings were mostly 1.6 to 3 times too large.", "The remaining notes are on the crystal's structure and ground state.", "Without a U, r²SCAN can turn an insulating oxide or halide with moments into a metal.", "The magnetic orders were compared without spin–orbit coupling, which is strong on Ir, and can change which is lowest.", "r²SCAN can give a metal moments that are too large, or that the real one lacks, and can choose the wrong order."], "caution": "Some of these results are doubtful; see the notes after them.", "values": {"sites": {"Sr": {"Vzz_1e21_V_per_m2": -2.04, "asymmetry": 0.0, "isotope": "87Sr", "quadrupole_coupling_size_MHz": 15.0, "highest_NQR_line_MHz": 2.5}, "Ir": {"Vzz_1e21_V_per_m2": -20.0, "asymmetry": 0.05, "Vzz_axis": "along ⟨100⟩", "isotope": "191Ir", "quadrupole_coupling_size_MHz": 395, "highest_NQR_line_MHz": 198}, "O1": {"Vzz_1e21_V_per_m2": 0.0}, "O2": {"Vzz_1e21_V_per_m2": -5.63, "asymmetry": 0.91, "isotope": "17O", "quadrupole_coupling_size_MHz": 3.49, "highest_NQR_line_MHz": 0.936}, "O3": {"Vzz_1e21_V_per_m2": 8.34, "asymmetry": 0.33, "isotope": "17O", "quadrupole_coupling_size_MHz": 5.16, "highest_NQR_line_MHz": 1.52}}}, "structure": {"cell": {"a": 9.273}, "sites": [["Sr", "8c", 0.1488, 0.1488, 0.1488], ["Ir", "12e", 0.1613, 0.5, 0], ["O", "2a", 0, 0, 0], ["O", "12d", 0.3595, 0, 0], ["O", "24f", -0.0039, 0.2918, 0.3397]], "relaxed_in": "r²SCAN", "starting_structure": "a calculated one from the Alexandria database"}, "ground_state": {"method": "r²SCAN", "program": "dft", "energy_above_hull_meV_per_atom": 0, "magnetic_order": "antiferromagnetic"}, "notes_on_the_results": {"notes": ["Among the atoms of Ir, Vzz lies along 3 different directions.", "By Löwdin's projections in the DFT code, Ir's d orbitals hold 6.79 electrons, and dxy + dx²−y² − (dxz + dyz)/2 − dz² is −0.27, with z along the axis of Vzz. These counts move charge from anions to cations, so they compare only between sites with like neighbours, and to about 0.03 electron. A positive imbalance makes Vzz more positive, but uneven p orbitals, which aren't counted, often outweigh it.", "The gradient at Ir is less sure than the known error says.", "At Sr, O2 and O3, a coarser mesh of k-points may change the gradient by up to a quarter, or by 0.04 × 10²¹ V/m² where it is small.", "Where the asymmetry is near 1, Vzz's sign and axis say little.", "The remaining notes are on the crystal's structure and ground state.", "By the formula's charges, its Ir has four 5d electrons, and in an octahedron spin–orbit coupling usually leaves such an ion with no moment (J = 0). So the real crystal may well have no moments on Ir, and no order of them. In our tests K₂OsBr₆ and Ba₂YIrO₆ kept their moments even with the coupling, though both are really non-magnetic (Warzanowski et al., doi:10.1103/PhysRevB.108.125120, 2023; and Hammerath et al., arXiv:1707.06027, 2017)."]}, "run_times": {"this_property": ["r²SCAN single point with electric field gradients (58 atoms, 128 k-points, spin-polarised): 85 s on 16 vCPUs (Intel Xeon).", "r²SCAN single point with electric field gradients on a coarser k-mesh as a check (58 atoms, 5×5×5 k-mesh, spin-polarised): 42 s on 16 vCPUs (Intel Xeon).", "r²SCAN single point (58 atoms, 108 k-points, spin-polarised): 95 s on 16 vCPUs (AMD EPYC).", "Together these used 59 vCPU-minutes."]}}